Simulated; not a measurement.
{"formula": "CaZnGa", "space_group": "C2/m", "property": "orbital make-up of the electronic states", "method": {"name": "r²SCAN, with Löwdin's projections of the states", "program": "our DFT code", "known_error": "In our tests on 61 crystals, our DFT code and VASP agreed within 0.05 eV on a centre and 1 point on a share nine times in ten, but another choice of orbitals often changes a share by 10 to 60% of itself, and typically moves a centre by 0.1 eV, or by 0.3 for an early metal's d and 0.7 for a metal's p."}, "notes": ["Our DFT code projects the states on free atoms' orbitals, made orthogonal by Löwdin's method, and our own script averages over energy, so counts and shares are approximate.", "A shell's centre is the mean energy of the middle 80% of its filled states, over all its element's atoms, and its marks are the means around their 10% and 90% points. Its count includes its share of the bonds, so a formally empty shell has one too.", "In our tests against measurement (in arXiv:1505.05245 and arXiv:2007.11150), r²SCAN put the d states of Zn and Cd 1.6 to 3.2 eV too high.", "Energies are from the Fermi level, and states are counted down to −17 eV. A shell may have gaps between its marks, so its centre is a mean and needn't be a level. Weight in a distant band can pull a mark far out, and the centre too.", "Densities of states are of both spins, and are converged to about 5%, except beside narrow peaks and in dips. Those at the Fermi level are averaged over about 0.1 eV, so beside a steep edge they take in its tail.", "The rest of the states lies in shells that aren't named, such as most elements' outer s, or in no orbital, as between the atoms. Most metals' empty p shells aren't projected on, so their neighbours' counts and shares take in part of that weight.", "The empty d shell of Ca is projected on for the shares, and not for the counts.", "The d shell of Ca is wide enough to take in part of the neighbours' states, so its weight at the Fermi level can be too high."], "caution": "The crystal's structure or ground state is in some doubt; see the notes after the results.", "values": {"filled_shells": {"Zn 3d": {"electrons_per_atom": 10.0, "centre_eV": -7.33, "lower_mark_eV": -7.6, "upper_mark_eV": -7.1}, "Ga 4s": {"electrons_per_atom": 1.5, "centre_eV": -6.24, "lower_mark_eV": -8.4, "upper_mark_eV": -2.3}, "Ga 4p": {"electrons_per_atom": 3.2, "centre_eV": -2.16, "lower_mark_eV": -5.9, "upper_mark_eV": -0.4}}, "states_at_the_fermi_level_per_eV_per_atom": 0.38, "mean_states_per_eV_per_atom_in_ranges_from_the_fermi_level": {"−1.5 to 0 eV": 0.48, "−0.3 to 0 eV": 0.39, "0 to 0.3 eV": 0.36, "0 to 1.5 eV": 0.36}, "shares_at_the_fermi_level_percent": {"Ga 4p": 45, "Ca 3d": 35, "Ga 4s": 2, "Zn 3d": 1, "the rest": 17}, "states_at_the_fermi_level_per_eV_per_atom_of_its_element": {"Ca 3d": 0.4, "Zn 3d": 0.009, "Ga 4s": 0.027, "Ga 4p": 0.51}}, "structure": {"cell": {"a": 10.555, "b": 4.454, "c": 7.255, "beta": 133.21}, "sites": [["Ca", "4i", 0.0406, 0, 0.2933], ["Zn", "4i", 0.334, 0, 0.2787], ["Ga", "4i", 0.3372, 0, 0.8887]], "relaxed_in": "r²SCAN", "starting_structure": "a calculated one from the Alexandria database"}, "ground_state": {"method": "r²SCAN", "program": "our DFT code", "energy_above_hull_meV_per_atom": 8, "magnetic_order": "none"}, "notes_on_the_results": {"notes": ["Within 1.5 eV of the Fermi level the density of states, per eV and atom and averaged over about 0.1 eV, is highest (0.55) at −1.10 eV. It stays above half of that from −2.43 to +0.58 eV, which reaches beyond those 1.5 eV. Within 1.5 eV of the Fermi level it is lowest (0.25) at +0.75 eV.", "The remaining notes are on the crystal's structure and ground state.", "The crystal lies 8 meV per atom above another structure of this formula, one from our own calculations in space group Imm2."]}, "run_times": {"this_property": ["Our DFT code, r²SCAN single point with density of states, 2 runs (6 atoms, 9×9×9 k-mesh, 17×17×17 k-mesh for the density of states): 33 to 36 s each on 16 vCPUs (AMD EPYC).", "Of these, the runs added for the analysis of the shells (methods run: r²SCAN) used 9.6 vCPU-minutes.", "Of these, the runs added for the analysis of the Fermi level (methods run: r²SCAN) used 8.8 vCPU-minutes.", "A calculation may also rest on runs that weren't added for it."]}}